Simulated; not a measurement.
{"formula": "RbKS", "space_group": "Pnma", "property": "point defect", "of": {"defect": "Cl on S's site"}, "method": {"name": "HSE06 supercell at one k-point, with the atoms held where r²SCAN+rVV10 left them after a search in PBEsol, and corrected for its size", "program": "VASP 6.6.1, with our DFT code for the band gap and the permittivities, and pydefect 0.10.1 for the correction"}, "notes": ["Charges from +1 to −1 were calculated, in a supercell of 48 atoms whose images lie 12.4 Å apart. There, at one mean-value k-point, away from Γ, VASP relaxed ten defect structures with PBEsol, and then, with r²SCAN+rVV10, the best at each charge that the defect held. A relaxation stops, often at its first step in the second functional, once it is predicted to gain under 4 meV more in the first or 8 meV in the second, and that gain is counted. One that runs out of steps may have up to 50 meV left. The size correction (after Kumagai and Oba) uses a static permittivity of 7.3 to 8.0 by axis.", "Only the nearest neighbours are listed, so longer bonds may be left out.", "The remaining notes are on the crystal's structure and ground state.", "The gap in r²SCAN+rVV10 is typically 20 to 30% too narrow, by our tests."], "caution": "Some of these results are doubtful; see the notes after them.", "values": {"host_band_gap_eV": 3.41, "stable_charges": [1, 0], "transition_levels": [{"charges": "+1/0", "above_valence_band_eV": 3.33, "below_conduction_band_eV": 0.07, "kind": "shallow donor"}]}, "structure": {"cell": {"a": 8.135, "b": 4.977, "c": 9.38}, "sites": [["Rb", "4c", 0.0209, 0.25, 0.1821], ["K", "4c", 0.1502, 0.25, 0.576], ["S", "4c", 0.2635, 0.25, 0.8923]], "relaxed_in": "r²SCAN+rVV10", "starting_structure": "a calculated one from the Materials Project"}, "ground_state": {"method": "r²SCAN+rVV10", "program": "our DFT code", "energy_above_hull_meV_per_atom": 0, "magnetic_order": "none"}, "notes_on_the_results": {"notes": ["VASP then ran HSE06 on two of the defect's structures and on the perfect cell, with the atoms held. Those are the states that were stable in r²SCAN or might become so, and the hybrid hasn't tested any other charge. The valence-band top is the perfect cell's highest level, moved by r²SCAN's step from its k-point to the true top, and the gap of 3.4 eV is HSE06's by our DFT code.", "As the Fermi level rises through the gap, the defect's charge goes from +1 to 0. (+1/0) is shallow: no deeper state of its electron was found, and a hydrogen-like model with a calculated band mass of 0.32 free-electron masses binds it by roughly 0.075 eV. No negative state was found to be stable in the gap.", "Counting from the valence-band top, the study from r²SCAN+rVV10's energies, in the same gap, has (+1/0) shallow, about 0.075 eV from the conduction-band bottom by a hydrogen-like model.", "At a charge of +1, it has 4 K at 3.13 to 3.25 Å and 5 Rb at 3.46 to 3.78 Å, where S had 4 K at 3.11 to 3.16 Å and 5 Rb at 3.36 to 3.63 Å.", "At a charge of −1 the extra electrons spread widely from each of the search's usual starting structures that settled in PBEsol, whose conduction band lies too low. So four distorted starting structures were relaxed again at a k-point where that band lies 0.79 eV higher. None gave a settled structure with those electrons localised in the gap. A DX centre isn't ruled out.", "A shallow level's depth isn't the hybrid's own, since the model takes its mass and permittivity from the study in r²SCAN. HSE06 often makes so wide a gap too narrow, by a few tenths of an eV or, in the widest, by over 2 eV, so levels may lie further from one edge or both than is given, and one just inside the true gap may be missed.", "The remaining notes are on the crystal's structure and ground state.", "Learned potentials relaxed some other structures of this formula and put them higher, and DFT didn't calculate them, so one may still be lower."], "on_the_method": {"known_error": "Twenty donors' levels were 0.13 eV from measured ones on average, but the eight deeper than 0.1 eV were 0.3 off and the worst 1.2."}}, "run_times": {"this_property": ["Our DFT code, r²SCAN single point, 2 runs (12 atoms): 12 s (24 k-points) and 26 s (108 k-points) on 4 vCPUs (AMD EPYC).", "Our DFT code, r²SCAN single point with band energies (12 atoms, 24 k-points, bands at 54 k-points): 8 s on 16 vCPUs (AMD EPYC).", "Our DFT code, r²SCAN single point with band energies (12 atoms, 24 k-points, bands at 4 k-points): 13 s on 4 vCPUs (AMD EPYC).", "Our DFT code, HSE06 single point (12 atoms, 45 k-points): 69 s on 16 vCPUs (AMD EPYC).", "Our DFT code, r²SCAN single point with band energies (12 atoms, 54 k-points, bands at 4 k-points): 10 s on 4 vCPUs (AMD EPYC).", "Our DFT code, r²SCAN DFPT Γ-point phonons, permittivity and Born charges with their ground state (12 atoms, 54 k-points, further k-points of its own for the field's response): 37 s on 16 vCPUs (AMD EPYC).", "pydefect, finite-size charge corrections, 10 runs: 2 to 3 s each on 4 vCPUs (AMD EPYC), summing to 24 s.", "Its runs, timed or not, include those on the perfect crystal, and the semilocal search for the defect's structures."]}}